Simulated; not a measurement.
{"formula": "La2MgNi4Ga3", "space_group": "P-4m2", "property": "optical response and colour of a metal", "method": {"name": "r²SCAN", "program": "dft", "known_error": "In our tests on 21 metals, its reflectance near 633 nm missed the measured one by 4 percentage points in the median, but by 19 to 28 in copper, TiN and AuAl₂, and in an earlier test by 38 in VN."}, "notes": ["The spectrum is that of independent particles, without local fields or spin–orbit coupling. The free electrons' damping isn't calculated, but taken as 0.1 eV. The transitions between bands are smeared by 0.1 eV, and their lifetimes, which would smooth peaks and dips, are left out.", "A reflectance is a flat surface's at normal incidence, and the colour is that of its mirror reflection in daylight. They and ε are means over polarisations. The film is free-standing and has that mean ε, and the sunlight is AM1.5G. The sphere is far smaller than the wavelength, and a value for a range is a mean over photon energy.", "r²SCAN misplaces the f levels of La, so the transitions from or to them are unreliable.", "The lowest plasmon is taken as the first energy at which ε₁ rises through zero with an ε₂ under 2, or under 5 if that zero is sharp. The strongest peak of energy loss can lie far higher. Over 8 eV ε₁ often grazes zero, so the plasmon can be many eV wide, and another zero could have counted. Its energy hasn't been tested against measurement."], "structure": {"cell": {"a": 4.2, "c": 10.103}, "sites": [["La", "2g", 0, 0.5, 0.2627], ["Mg", "1a", 0, 0, 0], ["Ni", "1c", 0.5, 0.5, 0.5], ["Ni", "1d", 0, 0, 0.5], ["Ni", "2g", 0, 0.5, 0.8565], ["Ga", "1b", 0.5, 0.5, 0], ["Ga", "2g", 0, 0.5, 0.6139]], "relaxed_in": "r²SCAN", "starting_structure": "a calculated one from the Alexandria database"}, "values": {"unscreened_plasma_energy_of_free_electrons_eV": 4.08, "least_unscreened_plasma_energy_over_polarisations_eV": 3.18, "polarisation_of_plasmon_and_onset": "across c", "lowest_plasmon_eV": 13.22, "interband_onset_eV": null, "reflectance_percent": {"450 nm": 53, "550 nm": 58, "633 nm": 65, "650 nm": 65}, "permittivity_at_633_nm": {"ε1": -9.6, "ε2": 17}, "interband_ε2": {"0.5 eV": 104, "0.75 eV": 52, "1 eV": 25, "1.25 eV": 19, "1.5 eV": 18, "2 eV": 16, "3 eV": 9.5, "5 eV": 5.7}, "plasmonic_quality_−ε1/ε2_at_633_nm": 0.56, "colour_CIELAB": {"L*": 81, "a*": 1, "b*": 6, "C*": 6}, "sunlight_absorbed_by_an_opaque_piece_percent": 36, "daylight_through_a_10_nm_film_percent": 29, "width_of_hyperbolic_range_eV": 0.0, "absorption_of_a_small_sphere_in_water_um2_per_um3": {"400 to 700 nm": 21, "700 to 1350 nm": 5.9}, "mean_interband_ε2_from_800_to_2500_nm": 37}, "ground_state": {"method": "r²SCAN", "program": "dft", "energy_above_hull_meV_per_atom": 52, "magnetic_order": "none"}, "notes_on_the_results": {"notes": ["The free electrons' plasma energy is 4.08 eV (4.5 across c and 3.2 along c). The plasmon is given for light polarised across c, where the crystal conducts best. That polarisation's ε₁ first rises through zero at 5.77 eV, but with an ε₂ of 4.2 that is too damped to count as a plasmon. With such a loss a zero counts only if its width is under a fifth of its energy, and this one's is 2.01 eV. The lowest zero that is sharp, or has little loss, is the plasmon at 13.22 eV.", "Up to 8 eV, the mean ε₂ of the transitions between bands has local peaks of 24 at 1.8 eV and 6.2 at 7.0 eV. For light polarised across c, the ε₂ of the transitions between bands is already over 1 at 0.3 eV, the lowest energy that is looked at, so no onset is given. A clear window, in which it stays under 1 just above the plasmon, is looked for only where the plasmon lies under 5 eV.", "The absorption of a small sphere of it in water has no strong, clear peak between 0.5 and 5 eV, but rises to 85 μm² per μm³ by 5 eV. The sphere's plasmon needs ε₁ near −3.5 and a small ε₂.", "From 5.77 eV to 6.59 eV, ε₁ is negative for one polarisation and positive for another, and that is the widest of several such stretches. But to count as hyperbolic it has to be larger in size than ε₂ in both, and no such range is 0.05 eV wide. Within that stretch it comes nearest at 6.12 eV, where ε is 0.99 + 5.0i across c and −1.3 + 4.3i along c."]}, "run_times": {"this_property": ["r²SCAN single point with independent-particle optics (10 atoms, 300 k-points, 97 empty bands): 62 min on 4 vCPUs (Intel Xeon)."]}}